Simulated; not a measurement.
{"material": "amorphous Be₀.₉La₀.₁O₁.₀₅ on GaN", "family": "amorphous insulators on GaN and silicon carbide", "design": {"channel": "GaN", "host": "Be", "guest": "La", "share": 0.1, "nitrogen": 0}, "what": "one periodic stack of amorphous Be₀.₉La₀.₁O₁.₀₅ and GaN(0001), with two interfaces", "formula": "Be68Ga120La8H18N120O89", "method": "Quenched from the melt with the learned potential PET-MAD, and partly relaxed in r²SCAN with the channel's inner planes held. The barriers use this stack's line-up, HSE06 edges for the channel, and dielectric-dependent PBE0 edges for the vibrating glass. The channel is two mirrored halves, whose backs are capped with hydrogen and face each other across a gap.", "check_against_measurements": {"summary": "Barriers for holes were compared with 18 photoemission values from three groups, mostly of simple oxides on GaN. A change of insulator within one group's values was 0.63 eV off, against 1.03 eV for predicting no change, but among the metal oxides alone it was hardly better than predicting no change. Barriers for electrons failed the same check (1.6 eV off, no better than no change), and oxynitrides, the interface's own dipole and the other properties are unchecked.", "properties": {"barrier for holes": {"bar": "missed, with an error in a change of 0.63 eV, where 0.5 was allowed and predicting no change gives 1.03", "least_change_taken_as_resolved": "0.65 eV"}}, "failed": {"barrier for electrons": "an error in a change of 1.63 eV, against a bar of 0.50 and 1.60 for predicting no change"}}, "known_limit": "Against 12 measured cases on GaN and SiC, ten of this method's conduction edges were within about 0.8 eV, as often high as low. MgO's was about 3 eV too low, and that of an oxide of Al and Ti 1.5 eV too high. So a change in the barrier for electrons between insulators was no better than predicting none.", "caveats": ["By our own rule, a cell is partly crystallised if its cations' strongest Bragg peak is over half a perfect crystal's. Glassy ones have 0.15 to 0.4 of it, and some lie between.", "The hybrid's gaps of these glasses can miss those of real films by about 2 eV either way. Silica's is 9.9 eV against a measured 8.9 (Afanas'ev and Stesmans, 2000), and MgO's barriers on GaN are 2.3 eV for holes and 0.1 for electrons, against a measured 1.2 and 2.8 (Supardan and colleagues, 2019)."], "quench_ps": 14.4, "partly_crystallised": false, "strongest_bragg_peak_of_the_cations": 0.112, "barriers_ev": {"electrons": 2.377, "holes": 1.979}, "r2scan_gap_at_one_k_point_ev": 2.418, "largest_force_left_ev_angstrom": 0.077, "structure_from_learned_potential": {"lattice_angstrom": [[9.567, 5.524, 0.0], [-9.567, 5.524, 0.0], [0.0, 0.0, 45.586]], "sites_fractional": [["Ga", 0.0012, 0.501, 0.6156], ["Ga", 0.1684, 0.8324, 0.6123], ["Ga", 0.9996, 0.9997, 0.6136], ["Ga", 0.1706, 0.3366, 0.6141], ["Ga", 0.3287, 0.6661, 0.6175], ["Ga", 0.3345, 0.1634, 0.6155], ["Ga", 0.4989, 0.5005, 0.6176], ["Ga", 0.663, 0.8287, 0.6136], ["Ga", 0.4971, 0.9908, 0.615], ["Ga", 0.6683, 0.3271, 0.6149], ["Ga", 0.8376, 0.6651, 0.6173], ["Ga", 0.8355, 0.1631, 0.6128], ["N", 0.1652, 0.6633, 0.6002], ["N", 0.3373, 0.0019, 0.6004], ["N", 0.1682, 0.1666, 0.6008], ["N", 0.3353, 0.5037, 0.6018], ["N", 0.4949, 0.8252, 0.6003], ["N", 0.5015, 0.3332, 0.6029], ["N", 0.6693, 0.6621, 0.6026], ["N", 0.8325, 0.9949, 0.6002], ["N", 0.6648, 0.1585, 0.6006], ["N", 0.833, 0.4973, 0.6019], ["N", 0.9991, 0.833, 0.6014], ["N", 0.0023, 0.3342, 0.6016], ["Ga", 0.1671, 0.6656, 0.5581], ["Ga", 0.3345, 0.0009, 0.5581], ["Ga", 0.1673, 0.1667, 0.5582], ["Ga", 0.3344, 0.5018, 0.5589], ["Ga", 0.4985, 0.8319, 0.5582], ["Ga", 0.5001, 0.3337, 0.5593], ["Ga", 0.667, 0.6654, 0.5592], ["Ga", 0.833, 0.9991, 0.5577], ["Ga", 0.6656, 0.1652, 0.5582], ["Ga", 0.8336, 0.5, 0.5589], ["Ga", 0.9991, 0.8327, 0.5584], ["Ga", 0.0009, 0.3343, 0.5584], ["N", 0.0, 0.5, 0.5445], ["N", 0.1667, 0.8333, 0.5445], ["N", 0.0, 0.0, 0.5445], ["N", 0.1667, 0.3333, 0.5445], ["N", 0.3333, 0.6667, 0.5445], ["N", 0.3333, 0.1667, 0.5445], ["N", 0.5, 0.5, 0.5445], ["N", 0.6667, 0.8333, 0.5445], ["N", 0.5, 0.0, 0.5445], ["N", 0.6667, 0.3333, 0.5445], ["N", 0.8333, 0.6667, 0.5445], ["N", 0.8333, 0.1667, 0.5445], ["Ga", 0.0, 0.5, 0.5015], ["Ga", 0.1667, 0.8333, 0.5015], ["Ga", 0.0, 0.0, 0.5015], ["Ga", 0.1667, 0.3333, 0.5015], ["Ga", 0.3333, 0.6667, 0.5015], ["Ga", 0.3333, 0.1667, 0.5015], ["Ga", 0.5, 0.5, 0.5015], ["Ga", 0.6667, 0.8333, 0.5015], ["Ga", 0.5, 0.0, 0.5015], ["Ga", 0.6667, 0.3333, 0.5015], ["Ga", 0.8333, 0.6667, 0.5015], ["Ga", 0.8333, 0.1667, 0.5015], ["N", 0.1667, 0.6667, 0.4875], ["N", 0.3333, 1.0, 0.4875], ["N", 0.1667, 0.1667, 0.4875], ["N", 0.3333, 0.5, 0.4875], ["N", 0.5, 0.8333, 0.4875], ["N", 0.5, 0.3333, 0.4875], ["N", 0.6667, 0.6667, 0.4875], ["N", 0.8333, 1.0, 0.4875], ["N", 0.6667, 0.1667, 0.4875], ["N", 0.8333, 0.5, 0.4875], ["N", 0.0, 0.8333, 0.4875], ["N", 1.0, 0.3333, 0.4875], ["Ga", 0.1667, 0.6667, 0.4446], ["Ga", 0.3333, 1.0, 0.4446], ["Ga", 0.1667, 0.1667, 0.4446], ["Ga", 0.3333, 0.5, 0.4446], ["Ga", 0.5, 0.8333, 0.4446], ["Ga", 0.5, 0.3333, 0.4446], ["Ga", 0.6667, 0.6667, 0.4446], ["Ga", 0.8333, 1.0, 0.4446], ["Ga", 0.6667, 0.1667, 0.4446], ["Ga", 0.8333, 0.5, 0.4446], ["Ga", 0.0, 0.8333, 0.4446], ["Ga", 1.0, 0.3333, 0.4446], ["N", 0.0, 0.5, 0.4305], ["N", 0.1667, 0.8333, 0.4305], ["N", 0.0, 0.0, 0.4305], ["N", 0.1667, 0.3333, 0.4305], ["N", 0.3333, 0.6667, 0.4305], ["N", 0.3333, 0.1667, 0.4305], ["N", 0.5, 0.5, 0.4305], ["N", 0.6667, 0.8333, 0.4305], ["N", 0.5, 0.0, 0.4305], ["N", 0.6667, 0.3333, 0.4305], ["N", 0.8333, 0.6667, 0.4305], ["N", 0.8333, 0.1667, 0.4305], ["Ga", 0.0, 0.5, 0.3876], ["Ga", 0.1667, 0.8333, 0.3876], ["Ga", 0.0, 0.0, 0.3876], ["Ga", 0.1667, 0.3333, 0.3876], ["Ga", 0.3333, 0.6667, 0.3876], ["Ga", 0.3333, 0.1667, 0.3876], ["Ga", 0.5, 0.5, 0.3876], ["Ga", 0.6667, 0.8333, 0.3876], ["Ga", 0.5, 0.0, 0.3876], ["Ga", 0.6667, 0.3333, 0.3876], ["Ga", 0.8333, 0.6667, 0.3876], ["Ga", 0.8333, 0.1667, 0.3876], ["N", 0.1667, 0.6667, 0.3736], ["N", 0.3333, 1.0, 0.3736], ["N", 0.1667, 0.1667, 0.3736], ["N", 0.3333, 0.5, 0.3736], ["N", 0.5, 0.8333, 0.3736], ["N", 0.5, 0.3333, 0.3736], ["N", 0.6667, 0.6667, 0.3736], ["N", 0.8333, 1.0, 0.3736], ["N", 0.6667, 0.1667, 0.3736], ["N", 0.8333, 0.5, 0.3736], ["N", 0.0, 0.8333, 0.3736], ["N", 1.0, 0.3333, 0.3736], ["H", 0.3333, 1.0, 0.3512], ["H", 0.1667, 0.1667, 0.3512], ["H", 0.3333, 0.5, 0.3512], ["H", 0.5, 0.8333, 0.3512], ["H", 0.6667, 0.6667, 0.3512], ["H", 0.6667, 0.1667, 0.3512], ["H", 0.8333, 0.5, 0.3512], ["H", 0.0, 0.8333, 0.3512], ["H", 1.0, 0.3333, 0.3512], ["Ga", 0.0066, 0.5022, 0.9995], ["Ga", 0.1601, 0.8329, 0.9978], ["Ga", 0.9983, 0.005, 0.9968], ["Ga", 0.1717, 0.3355, 0.0036], ["Ga", 0.3376, 0.6657, 0.9982], ["Ga", 0.3342, 0.168, 0.0012], ["Ga", 0.5019, 0.5013, 0.9995], ["Ga", 0.6725, 0.8425, 0.9997], ["Ga", 0.4974, 0.9984, 0.0019], ["Ga", 0.6675, 0.3312, 0.0044], ["Ga", 0.8293, 0.6629, 0.0006], ["Ga", 0.8416, 0.1747, 0.9997], ["N", 0.1715, 0.672, 0.0124], ["N", 0.3268, 0.9962, 0.0142], ["N", 0.1658, 0.1635, 0.0142], ["N", 0.3409, 0.5058, 0.0152], ["N", 0.4995, 0.8322, 0.0134], ["N", 0.5003, 0.3354, 0.0155], ["N", 0.6671, 0.6713, 0.0137], ["N", 0.8387, 0.0071, 0.0146], ["N", 0.669, 0.1638, 0.0148], ["N", 0.8384, 0.4994, 0.0147], ["N", 0.9962, 0.8355, 0.0122], ["N", 0.0046, 0.3388, 0.0153], ["Ga", 0.1679, 0.6677, 0.056], ["Ga", 0.3314, 0.9988, 0.0569], ["Ga", 0.1657, 0.165, 0.0569], ["Ga", 0.3353, 0.5016, 0.0573], ["Ga", 0.4998, 0.8323, 0.0566], ["Ga", 0.4992, 0.3339, 0.0576], ["Ga", 0.6664, 0.6675, 0.0566], ["Ga", 0.8349, 0.0013, 0.0567], ["Ga", 0.6675, 0.1655, 0.0574], ["Ga", 0.8351, 0.5007, 0.0573], ["Ga", 1.0, 0.8346, 0.0559], ["Ga", 0.9998, 0.3339, 0.0574], ["N", 0.0, 0.5, 0.071], ["N", 0.1667, 0.8333, 0.071], ["N", 0.0, 0.0, 0.071], ["N", 0.1667, 0.3333, 0.071], ["N", 0.3333, 0.6667, 0.071], ["N", 0.3333, 0.1667, 0.071], ["N", 0.5, 0.5, 0.071], ["N", 0.6667, 0.8333, 0.071], ["N", 0.5, 0.0, 0.071], ["N", 0.6667, 0.3333, 0.071], ["N", 0.8333, 0.6667, 0.071], ["N", 0.8333, 0.1667, 0.071], ["Ga", 0.0, 0.5, 0.1139], ["Ga", 0.1667, 0.8333, 0.1139], ["Ga", 0.0, 0.0, 0.1139], ["Ga", 0.1667, 0.3333, 0.1139], ["Ga", 0.3333, 0.6667, 0.1139], ["Ga", 0.3333, 0.1667, 0.1139], ["Ga", 0.5, 0.5, 0.1139], ["Ga", 0.6667, 0.8333, 0.1139], ["Ga", 0.5, 0.0, 0.1139], ["Ga", 0.6667, 0.3333, 0.1139], ["Ga", 0.8333, 0.6667, 0.1139], ["Ga", 0.8333, 0.1667, 0.1139], ["N", 0.1667, 0.6667, 0.128], ["N", 0.3333, 1.0, 0.128], ["N", 0.1667, 0.1667, 0.128], ["N", 0.3333, 0.5, 0.128], ["N", 0.5, 0.8333, 0.128], ["N", 0.5, 0.3333, 0.128], ["N", 0.6667, 0.6667, 0.128], ["N", 0.8333, 1.0, 0.128], ["N", 0.6667, 0.1667, 0.128], ["N", 0.8333, 0.5, 0.128], ["N", 0.0, 0.8333, 0.128], ["N", 1.0, 0.3333, 0.128], ["Ga", 0.1667, 0.6667, 0.1709], ["Ga", 0.3333, 1.0, 0.1709], ["Ga", 0.1667, 0.1667, 0.1709], ["Ga", 0.3333, 0.5, 0.1709], ["Ga", 0.5, 0.8333, 0.1709], ["Ga", 0.5, 0.3333, 0.1709], ["Ga", 0.6667, 0.6667, 0.1709], ["Ga", 0.8333, 1.0, 0.1709], ["Ga", 0.6667, 0.1667, 0.1709], ["Ga", 0.8333, 0.5, 0.1709], ["Ga", 0.0, 0.8333, 0.1709], ["Ga", 1.0, 0.3333, 0.1709], ["N", 0.0, 0.5, 0.185], ["N", 0.1667, 0.8333, 0.185], ["N", 0.0, 0.0, 0.185], ["N", 0.1667, 0.3333, 0.185], ["N", 0.3333, 0.6667, 0.185], ["N", 0.3333, 0.1667, 0.185], ["N", 0.5, 0.5, 0.185], ["N", 0.6667, 0.8333, 0.185], ["N", 0.5, 0.0, 0.185], ["N", 0.6667, 0.3333, 0.185], ["N", 0.8333, 0.6667, 0.185], ["N", 0.8333, 0.1667, 0.185], ["Ga", 0.0, 0.5, 0.2279], ["Ga", 0.1667, 0.8333, 0.2279], ["Ga", 0.0, 0.0, 0.2279], ["Ga", 0.1667, 0.3333, 0.2279], ["Ga", 0.3333, 0.6667, 0.2279], ["Ga", 0.3333, 0.1667, 0.2279], ["Ga", 0.5, 0.5, 0.2279], ["Ga", 0.6667, 0.8333, 0.2279], ["Ga", 0.5, 0.0, 0.2279], ["Ga", 0.6667, 0.3333, 0.2279], ["Ga", 0.8333, 0.6667, 0.2279], ["Ga", 0.8333, 0.1667, 0.2279], ["N", 0.1667, 0.6667, 0.2419], ["N", 0.3333, 1.0, 0.2419], ["N", 0.1667, 0.1667, 0.2419], ["N", 0.3333, 0.5, 0.2419], ["N", 0.5, 0.8333, 0.2419], ["N", 0.5, 0.3333, 0.2419], ["N", 0.6667, 0.6667, 0.2419], ["N", 0.8333, 1.0, 0.2419], ["N", 0.6667, 0.1667, 0.2419], ["N", 0.8333, 0.5, 0.2419], ["N", 0.0, 0.8333, 0.2419], ["N", 1.0, 0.3333, 0.2419], ["H", 0.3333, 1.0, 0.2643], ["H", 0.1667, 0.1667, 0.2643], ["H", 0.3333, 0.5, 0.2643], ["H", 0.5, 0.8333, 0.2643], ["H", 0.6667, 0.6667, 0.2643], ["H", 0.6667, 0.1667, 0.2643], ["H", 0.8333, 0.5, 0.2643], ["H", 0.0, 0.8333, 0.2643], ["H", 1.0, 0.3333, 0.2643], ["O", 0.4245, 0.1576, 0.7571], ["O", 0.7806, 0.7985, 0.8314], ["O", 0.977, 0.4109, 0.7471], ["Be", 0.9105, 0.8439, 0.8114], ["O", 0.6743, 0.1864, 0.8295], ["Be", 0.8476, 0.0458, 0.9498], ["Be", 0.6973, 0.0684, 0.7674], ["Be", 0.5221, 0.0085, 0.9328], ["O", 0.2856, 0.4561, 0.8097], ["O", 0.0167, 0.0423, 0.655], ["Be", 0.8936, 0.0626, 0.6694], ["O", 0.6767, 0.428, 0.9179], ["La", 0.0828, 0.8695, 0.6903], ["Be", 0.18, 0.2229, 0.7156], ["O", 0.4727, 0.9405, 0.6545], ["Be", 0.0956, 0.3792, 0.7307], ["O", 0.7029, 0.904, 0.9619], ["O", 0.7389, 0.5782, 0.7487], ["Be", 0.5559, 0.3013, 0.8978], ["Be", 0.9332, 0.6627, 0.8827], ["Be", 0.9151, 0.0943, 0.7274], ["La", 0.7403, 0.1683, 0.8806], ["O", 0.8798, 0.1997, 0.9596], ["O", 0.3206, 0.8061, 0.8598], ["O", 0.2335, 0.7481, 0.9198], ["Be", 0.6963, 0.3013, 0.9341], ["O", 0.2342, 0.9797, 0.9044], ["Be", 0.4974, 0.5511, 0.9317], ["Be", 0.5954, 0.5606, 0.7578], ["Be", 0.4871, 0.1677, 0.9542], ["O", 0.2183, 0.854, 0.8161], ["Be", 0.2792, 0.7279, 0.8883], ["Be", 0.8241, 0.5669, 0.8007], ["O", 0.3887, 0.4491, 0.9101], ["O", 0.5364, 0.2913, 0.8092], ["Be", 0.5441, 0.2094, 0.8405], ["O", 0.8013, 0.0001, 0.9148], ["O", 0.8099, 0.6139, 0.9617], ["Be", 0.9122, 0.5671, 0.6718], ["O", 0.1224, 0.4032, 0.9189], ["O", 0.7654, 0.0211, 0.8488], ["O", 0.7259, 0.5341, 0.8284], ["Be", 0.1653, 0.8297, 0.7837], ["O", 0.1834, 0.0854, 0.7231], ["O", 0.2943, 0.6663, 0.6584], ["O", 0.646, 0.824, 0.6533], ["O", 0.2391, 0.3662, 0.8676], ["Be", 0.9252, 0.7192, 0.9402], ["Be", 0.7279, 0.1904, 0.6652], ["O", 0.6484, 0.4718, 0.6972], ["O", 0.8316, 0.4366, 0.7913], ["O", 0.0076, 0.5163, 0.6565], ["O", 0.0486, 0.235, 0.7155], ["O", 0.8825, 0.8062, 0.9197], ["Be", 0.5035, 0.6994, 0.8894], ["Be", 0.084, 0.6447, 0.9387], ["O", 0.0258, 0.9963, 0.8141], ["O", 0.6625, 0.1254, 0.6945], ["O", 0.6228, 0.3158, 0.8671], ["Be", 0.6552, 0.8707, 0.9291], ["Be", 0.2037, 0.3202, 0.7858], ["O", 0.2331, 0.4121, 0.753], ["La", 0.0284, 0.1665, 0.8467], ["Be", 0.6894, 0.0538, 0.8213], ["O", 0.405, 0.0743, 0.8524], ["O", 0.4716, 0.449, 0.8474], ["O", 0.1949, 0.3238, 0.6545], ["O", 0.8359, 0.9918, 0.6987], ["O", 0.1871, 0.8374, 0.6513], ["Be", 0.3138, 0.8372, 0.6673], ["Be", 0.0121, 0.5181, 0.721], ["O", 0.6047, 0.701, 0.9146], ["Be", 0.8137, 0.3579, 0.7601], ["O", 0.5043, 0.9208, 0.8217], ["O", 0.1058, 0.7993, 0.956], ["O", 0.6363, 0.3147, 0.9644], ["O", 0.5138, 0.8762, 0.9209], ["Be", 0.7325, 0.4704, 0.8604], ["Be", 0.6976, 0.9992, 0.7079], ["O", 0.0514, 0.5061, 0.9587], ["Be", 0.98, 0.4648, 0.857], ["O", 0.6755, 0.2885, 0.6539], ["O", 0.7735, 0.1036, 0.7369], ["Be", 0.4768, 0.8541, 0.7906], ["Be", 0.2072, 0.8705, 0.9281], ["O", 0.0854, 0.5889, 0.8389], ["Be", 0.1432, 0.7509, 0.8436], ["O", 0.9502, 0.3159, 0.8589], ["Be", 0.9267, 0.107, 0.7833], ["O", 0.6777, 0.2031, 0.7734], ["Be", 0.3694, 0.7331, 0.9296], ["O", 0.991, 0.0335, 0.956], ["O", 0.5381, 0.5025, 0.9594], ["Be", 0.2541, 0.4632, 0.8974], ["Be", 0.6653, 0.4777, 0.9513], ["La", 0.6655, 0.6856, 0.6916], ["O", 0.04, 0.0315, 0.8898], ["O", 0.9473, 0.8211, 0.7331], ["O", 0.1681, 0.717, 0.7644], ["Be", 0.4202, 0.5684, 0.7926], ["O", 0.7628, 0.6353, 0.8775], ["O", 0.8653, 0.6685, 0.6579], ["La", 0.3546, 0.7419, 0.7319], ["Be", 0.9194, 0.9588, 0.9138], ["Be", 0.8444, 0.474, 0.9083], ["O", 0.4134, 0.6994, 0.7846], ["O", 0.5127, 0.9574, 0.764], ["O", 0.3365, 0.6356, 0.9569], ["Be", 0.8743, 0.7132, 0.757], ["Be", 0.7446, 0.7067, 0.9047], ["O", 0.8776, 0.5002, 0.8732], ["O", 0.4752, 0.0211, 0.9629], ["O", 0.1459, 0.5255, 0.7069], ["Be", 0.5521, 0.8708, 0.6689], ["Be", 0.7617, 0.4938, 0.7206], ["Be", 0.4565, 0.8149, 0.8472], ["Be", 0.3569, 0.9334, 0.8353], ["O", 0.0541, 0.7909, 0.8668], ["Be", 0.6915, 0.2865, 0.8026], ["O", 0.0436, 0.2515, 0.796], ["Be", 0.5568, 0.4482, 0.8184], ["O", 0.479, 0.5004, 0.6579], ["O", 0.7692, 0.0424, 0.7935], ["La", 0.2068, 0.2092, 0.93], ["O", 0.9113, 0.7252, 0.7912], ["O", 0.96, 0.6268, 0.9176], ["O", 0.3938, 0.242, 0.8924], ["O", 0.3246, 0.3496, 0.7046], ["O", 0.5613, 0.8507, 0.7027], ["O", 0.2839, 0.8572, 0.7012], ["Be", 0.7411, 0.2108, 0.721], ["Be", 0.3303, 0.4333, 0.8398], ["Be", 0.7051, 0.8645, 0.8464], ["O", 0.5623, 0.1602, 0.9192], ["Be", 0.151, 0.0586, 0.7943], ["O", 0.7346, 0.3411, 0.7291], ["Be", 0.9683, 0.3466, 0.9388], ["O", 0.555, 0.7686, 0.8596], ["Be", 0.2685, 0.0747, 0.7488], ["Be", 0.1511, 0.5597, 0.6731], ["O", 0.3503, 0.1689, 0.9607], ["Be", 0.0925, 0.9239, 0.8855], ["Be", 0.1948, 0.4801, 0.9499], ["Be", 0.7423, 0.6625, 0.8455], ["O", 0.3028, 0.1575, 0.6563], ["Be", 0.1699, 0.1718, 0.6563], ["Be", 0.3367, 0.4036, 0.6717], ["O", 0.9608, 0.0443, 0.7565], ["La", 0.5098, 0.2511, 0.6914], ["O", 0.8336, 0.149, 0.6533], ["O", 0.1597, 0.9623, 0.7698], ["Be", 0.3595, 0.4508, 0.7315], ["O", 0.8422, 0.3405, 0.9209], ["O", 0.2048, 0.3588, 0.965], ["O", 0.3441, 0.6366, 0.896], ["O", 0.2668, 0.215, 0.7901], ["Be", 0.416, 0.2362, 0.7864], ["Be", 0.0363, 0.9669, 0.7471], ["O", 0.532, 0.5213, 0.7891], ["Be", 0.3934, 0.3766, 0.8789], ["La", 0.1095, 0.5204, 0.7926], ["Be", 0.5248, 0.1032, 0.7643], ["Be", 0.3486, 0.0909, 0.8822], ["O", 0.5031, 0.5814, 0.7342], ["O", 0.9259, 0.5756, 0.7061]]}, "structure_after_r2scan": {"lattice_angstrom": [[9.567, 5.524, 0.0], [-9.567, 5.524, 0.0], [0.0, 0.0, 45.586]], "sites_fractional": [["Ga", 0.0003, 0.5012, 0.6157], ["Ga", 0.1673, 0.8321, 0.6123], ["Ga", 0.9978, 0.999, 0.6137], ["Ga", 0.1695, 0.3365, 0.614], ["Ga", 0.3275, 0.6655, 0.6176], ["Ga", 0.3336, 0.1628, 0.6155], ["Ga", 0.4974, 0.5003, 0.6177], ["Ga", 0.6616, 0.8279, 0.6138], ["Ga", 0.4957, 0.9901, 0.615], ["Ga", 0.6672, 0.3266, 0.6148], ["Ga", 0.8361, 0.6648, 0.6173], ["Ga", 0.8343, 0.1629, 0.6131], ["N", 0.1645, 0.6632, 0.6001], ["N", 0.3363, 0.0014, 0.6004], ["N", 0.1669, 0.166, 0.6008], ["N", 0.3342, 0.5034, 0.6017], ["N", 0.4939, 0.8248, 0.6003], ["N", 0.5004, 0.3331, 0.6029], ["N", 0.6679, 0.6617, 0.6025], ["N", 0.8312, 0.9948, 0.6003], ["N", 0.664, 0.1581, 0.6006], ["N", 0.8322, 0.4972, 0.6019], ["N", 0.998, 0.8327, 0.6013], ["N", 0.001, 0.334, 0.6016], ["Ga", 0.1671, 0.6656, 0.5582], ["Ga", 0.3346, 0.001, 0.5581], ["Ga", 0.1671, 0.1667, 0.5583], ["Ga", 0.3343, 0.5019, 0.559], ["Ga", 0.4983, 0.8318, 0.5583], ["Ga", 0.5, 0.3338, 0.5594], ["Ga", 0.6669, 0.6653, 0.5593], ["Ga", 0.8329, 0.999, 0.5579], ["Ga", 0.6656, 0.165, 0.5583], ["Ga", 0.8335, 0.5001, 0.559], ["Ga", 0.999, 0.8328, 0.5584], ["Ga", 0.0006, 0.3343, 0.5585], ["N", 0.0, 0.5, 0.5445], ["N", 0.1667, 0.8333, 0.5445], ["N", 0.0, 0.0, 0.5445], ["N", 0.1667, 0.3333, 0.5445], ["N", 0.3333, 0.6667, 0.5445], ["N", 0.3333, 0.1667, 0.5445], ["N", 0.5, 0.5, 0.5445], ["N", 0.6667, 0.8333, 0.5445], ["N", 0.5, 0.0, 0.5445], ["N", 0.6667, 0.3333, 0.5445], ["N", 0.8333, 0.6667, 0.5445], ["N", 0.8333, 0.1667, 0.5445], ["Ga", 0.0, 0.5, 0.5015], ["Ga", 0.1667, 0.8333, 0.5015], ["Ga", 0.0, 0.0, 0.5015], ["Ga", 0.1667, 0.3333, 0.5015], ["Ga", 0.3333, 0.6667, 0.5015], ["Ga", 0.3333, 0.1667, 0.5015], ["Ga", 0.5, 0.5, 0.5015], ["Ga", 0.6667, 0.8333, 0.5015], ["Ga", 0.5, 0.0, 0.5015], ["Ga", 0.6667, 0.3333, 0.5015], ["Ga", 0.8333, 0.6667, 0.5015], ["Ga", 0.8333, 0.1667, 0.5015], ["N", 0.1667, 0.6667, 0.4875], ["N", 0.3333, 1.0, 0.4875], ["N", 0.1667, 0.1667, 0.4875], ["N", 0.3333, 0.5, 0.4875], ["N", 0.5, 0.8333, 0.4875], ["N", 0.5, 0.3333, 0.4875], ["N", 0.6667, 0.6667, 0.4875], ["N", 0.8333, 1.0, 0.4875], ["N", 0.6667, 0.1667, 0.4875], ["N", 0.8333, 0.5, 0.4875], ["N", 0.0, 0.8333, 0.4875], ["N", 1.0, 0.3333, 0.4875], ["Ga", 0.1667, 0.6667, 0.4446], ["Ga", 0.3333, 1.0, 0.4446], ["Ga", 0.1667, 0.1667, 0.4446], ["Ga", 0.3333, 0.5, 0.4446], ["Ga", 0.5, 0.8333, 0.4446], ["Ga", 0.5, 0.3333, 0.4446], ["Ga", 0.6667, 0.6667, 0.4446], ["Ga", 0.8333, 1.0, 0.4446], ["Ga", 0.6667, 0.1667, 0.4446], ["Ga", 0.8333, 0.5, 0.4446], ["Ga", 0.0, 0.8333, 0.4446], ["Ga", 1.0, 0.3333, 0.4446], ["N", 0.0, 0.5, 0.4305], ["N", 0.1667, 0.8333, 0.4305], ["N", 0.0, 0.0, 0.4305], ["N", 0.1667, 0.3333, 0.4305], ["N", 0.3333, 0.6667, 0.4305], ["N", 0.3333, 0.1667, 0.4305], ["N", 0.5, 0.5, 0.4305], ["N", 0.6667, 0.8333, 0.4305], ["N", 0.5, 0.0, 0.4305], ["N", 0.6667, 0.3333, 0.4305], ["N", 0.8333, 0.6667, 0.4305], ["N", 0.8333, 0.1667, 0.4305], ["Ga", 0.0, 0.5, 0.3876], ["Ga", 0.1667, 0.8333, 0.3876], ["Ga", 0.0, 0.0, 0.3876], ["Ga", 0.1667, 0.3333, 0.3876], ["Ga", 0.3333, 0.6667, 0.3876], ["Ga", 0.3333, 0.1667, 0.3876], ["Ga", 0.5, 0.5, 0.3876], ["Ga", 0.6667, 0.8333, 0.3876], ["Ga", 0.5, 0.0, 0.3876], ["Ga", 0.6667, 0.3333, 0.3876], ["Ga", 0.8333, 0.6667, 0.3876], ["Ga", 0.8333, 0.1667, 0.3876], ["N", 0.1667, 0.6667, 0.3736], ["N", 0.3333, 1.0, 0.3736], ["N", 0.1667, 0.1667, 0.3736], ["N", 0.3333, 0.5, 0.3736], ["N", 0.5, 0.8333, 0.3736], ["N", 0.5, 0.3333, 0.3736], ["N", 0.6667, 0.6667, 0.3736], ["N", 0.8333, 1.0, 0.3736], ["N", 0.6667, 0.1667, 0.3736], ["N", 0.8333, 0.5, 0.3736], ["N", 0.0, 0.8333, 0.3736], ["N", 1.0, 0.3333, 0.3736], ["H", 0.3333, 1.0, 0.3512], ["H", 0.1667, 0.1667, 0.3512], ["H", 0.3333, 0.5, 0.3512], ["H", 0.5, 0.8333, 0.3512], ["H", 0.6667, 0.6667, 0.3512], ["H", 0.6667, 0.1667, 0.3512], ["H", 0.8333, 0.5, 0.3512], ["H", 0.0, 0.8333, 0.3512], ["H", 1.0, 0.3333, 0.3512], ["Ga", 0.0072, 0.5027, 0.9998], ["Ga", 0.1608, 0.8338, 0.9982], ["Ga", 0.999, 0.0056, 0.9973], ["Ga", 0.172, 0.336, 0.0037], ["Ga", 0.3381, 0.666, 0.9983], ["Ga", 0.3348, 0.169, 0.0014], ["Ga", 0.5024, 0.5021, 0.9997], ["Ga", 0.6733, 0.8431, 0.9999], ["Ga", 0.4978, 0.9991, 0.002], ["Ga", 0.6678, 0.3318, 0.0044], ["Ga", 0.8299, 0.6635, 0.0008], ["Ga", 0.8419, 0.1751, 0.9998], ["N", 0.1722, 0.6727, 0.0125], ["N", 0.3276, 0.9971, 0.0144], ["N", 0.1667, 0.1645, 0.0144], ["N", 0.3411, 0.5064, 0.0153], ["N", 0.5003, 0.8331, 0.0133], ["N", 0.5011, 0.3364, 0.0156], ["N", 0.6678, 0.6719, 0.0138], ["N", 0.8391, 0.0078, 0.0148], ["N", 0.6694, 0.1644, 0.0147], ["N", 0.8389, 0.4998, 0.0146], ["N", 0.9968, 0.8357, 0.0125], ["N", 0.005, 0.3393, 0.0154], ["Ga", 0.168, 0.668, 0.0561], ["Ga", 0.3316, 0.999, 0.057], ["Ga", 0.1658, 0.1652, 0.057], ["Ga", 0.3354, 0.5018, 0.0573], ["Ga", 0.4998, 0.8324, 0.0565], ["Ga", 0.4992, 0.3341, 0.0577], ["Ga", 0.6665, 0.6675, 0.0566], ["Ga", 0.8348, 0.0013, 0.0568], ["Ga", 0.6677, 0.1657, 0.0574], ["Ga", 0.8351, 0.5006, 0.0573], ["Ga", 0.9999, 0.8347, 0.056], ["Ga", 0.9999, 0.334, 0.0575], ["N", 0.0, 0.5, 0.071], ["N", 0.1667, 0.8333, 0.071], ["N", 0.0, 0.0, 0.071], ["N", 0.1667, 0.3333, 0.071], ["N", 0.3333, 0.6667, 0.071], ["N", 0.3333, 0.1667, 0.071], ["N", 0.5, 0.5, 0.071], ["N", 0.6667, 0.8333, 0.071], ["N", 0.5, 0.0, 0.071], ["N", 0.6667, 0.3333, 0.071], ["N", 0.8333, 0.6667, 0.071], ["N", 0.8333, 0.1667, 0.071], ["Ga", 0.0, 0.5, 0.1139], ["Ga", 0.1667, 0.8333, 0.1139], ["Ga", 0.0, 0.0, 0.1139], ["Ga", 0.1667, 0.3333, 0.1139], ["Ga", 0.3333, 0.6667, 0.1139], ["Ga", 0.3333, 0.1667, 0.1139], ["Ga", 0.5, 0.5, 0.1139], ["Ga", 0.6667, 0.8333, 0.1139], ["Ga", 0.5, 0.0, 0.1139], ["Ga", 0.6667, 0.3333, 0.1139], ["Ga", 0.8333, 0.6667, 0.1139], ["Ga", 0.8333, 0.1667, 0.1139], ["N", 0.1667, 0.6667, 0.128], ["N", 0.3333, 1.0, 0.128], ["N", 0.1667, 0.1667, 0.128], ["N", 0.3333, 0.5, 0.128], ["N", 0.5, 0.8333, 0.128], ["N", 0.5, 0.3333, 0.128], ["N", 0.6667, 0.6667, 0.128], ["N", 0.8333, 1.0, 0.128], ["N", 0.6667, 0.1667, 0.128], ["N", 0.8333, 0.5, 0.128], ["N", 0.0, 0.8333, 0.128], ["N", 1.0, 0.3333, 0.128], ["Ga", 0.1667, 0.6667, 0.1709], ["Ga", 0.3333, 1.0, 0.1709], ["Ga", 0.1667, 0.1667, 0.1709], ["Ga", 0.3333, 0.5, 0.1709], ["Ga", 0.5, 0.8333, 0.1709], ["Ga", 0.5, 0.3333, 0.1709], ["Ga", 0.6667, 0.6667, 0.1709], ["Ga", 0.8333, 1.0, 0.1709], ["Ga", 0.6667, 0.1667, 0.1709], ["Ga", 0.8333, 0.5, 0.1709], ["Ga", 0.0, 0.8333, 0.1709], ["Ga", 1.0, 0.3333, 0.1709], ["N", 0.0, 0.5, 0.185], ["N", 0.1667, 0.8333, 0.185], ["N", 0.0, 0.0, 0.185], ["N", 0.1667, 0.3333, 0.185], ["N", 0.3333, 0.6667, 0.185], ["N", 0.3333, 0.1667, 0.185], ["N", 0.5, 0.5, 0.185], ["N", 0.6667, 0.8333, 0.185], ["N", 0.5, 0.0, 0.185], ["N", 0.6667, 0.3333, 0.185], ["N", 0.8333, 0.6667, 0.185], ["N", 0.8333, 0.1667, 0.185], ["Ga", 0.0, 0.5, 0.2279], ["Ga", 0.1667, 0.8333, 0.2279], ["Ga", 0.0, 0.0, 0.2279], ["Ga", 0.1667, 0.3333, 0.2279], ["Ga", 0.3333, 0.6667, 0.2279], ["Ga", 0.3333, 0.1667, 0.2279], ["Ga", 0.5, 0.5, 0.2279], ["Ga", 0.6667, 0.8333, 0.2279], ["Ga", 0.5, 0.0, 0.2279], ["Ga", 0.6667, 0.3333, 0.2279], ["Ga", 0.8333, 0.6667, 0.2279], ["Ga", 0.8333, 0.1667, 0.2279], ["N", 0.1667, 0.6667, 0.2419], ["N", 0.3333, 1.0, 0.2419], ["N", 0.1667, 0.1667, 0.2419], ["N", 0.3333, 0.5, 0.2419], ["N", 0.5, 0.8333, 0.2419], ["N", 0.5, 0.3333, 0.2419], ["N", 0.6667, 0.6667, 0.2419], ["N", 0.8333, 1.0, 0.2419], ["N", 0.6667, 0.1667, 0.2419], ["N", 0.8333, 0.5, 0.2419], ["N", 0.0, 0.8333, 0.2419], ["N", 1.0, 0.3333, 0.2419], ["H", 0.3333, 1.0, 0.2643], ["H", 0.1667, 0.1667, 0.2643], ["H", 0.3333, 0.5, 0.2643], ["H", 0.5, 0.8333, 0.2643], ["H", 0.6667, 0.6667, 0.2643], ["H", 0.6667, 0.1667, 0.2643], ["H", 0.8333, 0.5, 0.2643], ["H", 0.0, 0.8333, 0.2643], ["H", 1.0, 0.3333, 0.2643], ["O", 0.4199, 0.1586, 0.7572], ["O", 0.7767, 0.798, 0.8319], ["O", 0.9712, 0.4093, 0.7469], ["Be", 0.9045, 0.8424, 0.8113], ["O", 0.6729, 0.1892, 0.8294], ["Be", 0.8491, 0.0453, 0.9501], ["Be", 0.6927, 0.0689, 0.7675], ["Be", 0.5225, 0.0095, 0.933], ["O", 0.2824, 0.455, 0.81], ["O", 0.0143, 0.0416, 0.6552], ["Be", 0.8918, 0.0635, 0.6696], ["O", 0.676, 0.4301, 0.9181], ["La", 0.0797, 0.8669, 0.6903], ["Be", 0.1744, 0.2218, 0.7155], ["O", 0.4695, 0.9386, 0.6545], ["Be", 0.0904, 0.3778, 0.7308], ["O", 0.7038, 0.9041, 0.9621], ["O", 0.7334, 0.5784, 0.7478], ["Be", 0.5554, 0.3056, 0.8979], ["Be", 0.9327, 0.6648, 0.883], ["Be", 0.9102, 0.0934, 0.7275], ["La", 0.7415, 0.1747, 0.8802], ["O", 0.8798, 0.1997, 0.9597], ["O", 0.3191, 0.8065, 0.8599], ["O", 0.2326, 0.7487, 0.92], ["Be", 0.6946, 0.3026, 0.9342], ["O", 0.234, 0.9808, 0.9048], ["Be", 0.4948, 0.552, 0.9321], ["Be", 0.5903, 0.56, 0.7578], ["Be", 0.486, 0.1677, 0.9544], ["O", 0.2179, 0.86, 0.8164], ["Be", 0.2775, 0.7287, 0.8884], ["Be", 0.8208, 0.5674, 0.8012], ["O", 0.3864, 0.4502, 0.9105], ["O", 0.5318, 0.2912, 0.8096], ["Be", 0.542, 0.2113, 0.8408], ["O", 0.8019, 0.001, 0.9149], ["O", 0.8095, 0.6148, 0.9618], ["Be", 0.9087, 0.5664, 0.6718], ["O", 0.1205, 0.4037, 0.9191], ["O", 0.7633, 0.0228, 0.8489], ["O", 0.7234, 0.5344, 0.8288], ["Be", 0.1649, 0.8314, 0.7839], ["O", 0.1778, 0.0845, 0.7231], ["O", 0.2921, 0.6649, 0.6584], ["O", 0.6432, 0.8228, 0.6533], ["O", 0.2371, 0.3665, 0.868], ["Be", 0.924, 0.7203, 0.9403], ["Be", 0.7251, 0.1902, 0.6654], ["O", 0.6459, 0.472, 0.6966], ["O", 0.8263, 0.437, 0.7911], ["O", 0.0057, 0.5171, 0.6566], ["O", 0.043, 0.2338, 0.7155], ["O", 0.8811, 0.8067, 0.9197], ["Be", 0.5021, 0.7006, 0.8895], ["Be", 0.0836, 0.6459, 0.9392], ["O", 0.0199, 0.9948, 0.8137], ["O", 0.6586, 0.1244, 0.6945], ["O", 0.6218, 0.3184, 0.8673], ["Be", 0.6552, 0.8713, 0.9293], ["Be", 0.1998, 0.3194, 0.7858], ["O", 0.2277, 0.4113, 0.7531], ["La", 0.0272, 0.1675, 0.8462], ["Be", 0.6878, 0.0561, 0.8214], ["O", 0.4055, 0.076, 0.8532], ["O", 0.4703, 0.452, 0.8479], ["O", 0.1919, 0.3222, 0.6544], ["O", 0.8317, 0.9912, 0.6988], ["O", 0.1853, 0.8369, 0.6512], ["Be", 0.3109, 0.8359, 0.6673], ["Be", 0.0083, 0.5175, 0.721], ["O", 0.6026, 0.7013, 0.9149], ["Be", 0.8088, 0.3583, 0.7599], ["O", 0.5017, 0.9228, 0.8219], ["O", 0.1064, 0.8008, 0.9564], ["O", 0.6346, 0.3146, 0.9644], ["O", 0.5136, 0.8767, 0.9212], ["Be", 0.7319, 0.4728, 0.8609], ["Be", 0.6933, 0.9989, 0.708], ["O", 0.0513, 0.5074, 0.959], ["Be", 0.979, 0.4686, 0.8568], ["O", 0.6729, 0.288, 0.6538], ["O", 0.7687, 0.1033, 0.737], ["Be", 0.4742, 0.855, 0.7909], ["Be", 0.2079, 0.8718, 0.9286], ["O", 0.0823, 0.5929, 0.8386], ["Be", 0.1403, 0.7544, 0.8433], ["O", 0.9511, 0.3201, 0.8582], ["Be", 0.9217, 0.1051, 0.7831], ["O", 0.6725, 0.2031, 0.7733], ["Be", 0.3687, 0.7334, 0.9298], ["O", 0.992, 0.0353, 0.9568], ["O", 0.5377, 0.5038, 0.9596], ["Be", 0.2526, 0.4641, 0.8978], ["Be", 0.6647, 0.4793, 0.9515], ["La", 0.664, 0.6877, 0.6924], ["O", 0.0397, 0.0322, 0.8894], ["O", 0.9413, 0.8196, 0.7326], ["O", 0.1653, 0.7163, 0.765], ["Be", 0.4175, 0.5684, 0.793], ["O", 0.7604, 0.6356, 0.8778], ["O", 0.8629, 0.669, 0.6579], ["La", 0.3528, 0.7414, 0.7325], ["Be", 0.917, 0.9579, 0.9124], ["Be", 0.8447, 0.4763, 0.9088], ["O", 0.4135, 0.7006, 0.7852], ["O", 0.507, 0.9574, 0.7642], ["O", 0.3366, 0.6358, 0.957], ["Be", 0.8694, 0.7119, 0.7567], ["Be", 0.7417, 0.7056, 0.9051], ["O", 0.8767, 0.5015, 0.8736], ["O", 0.4737, 0.0211, 0.9629], ["O", 0.1419, 0.5243, 0.707], ["Be", 0.5479, 0.8681, 0.6688], ["Be", 0.7579, 0.4928, 0.7202], ["Be", 0.4543, 0.8152, 0.847], ["Be", 0.3562, 0.936, 0.8357], ["O", 0.0526, 0.7927, 0.867], ["Be", 0.6879, 0.2875, 0.8024], ["O", 0.0393, 0.2503, 0.7956], ["Be", 0.554, 0.4484, 0.8188], ["O", 0.475, 0.5011, 0.6579], ["O", 0.7643, 0.0419, 0.7934], ["La", 0.2052, 0.2085, 0.9302], ["O", 0.9044, 0.7242, 0.7909], ["O", 0.9603, 0.629, 0.9179], ["O", 0.3932, 0.2443, 0.8928], ["O", 0.3193, 0.3489, 0.7047], ["O", 0.5578, 0.8504, 0.7027], ["O", 0.2809, 0.8556, 0.7012], ["Be", 0.7364, 0.2101, 0.721], ["Be", 0.3283, 0.4351, 0.8402], ["Be", 0.7027, 0.866, 0.8465], ["O", 0.5618, 0.1608, 0.9193], ["Be", 0.1459, 0.0562, 0.7941], ["O", 0.7299, 0.3405, 0.7289], ["Be", 0.967, 0.3478, 0.9392], ["O", 0.5533, 0.7703, 0.8598], ["Be", 0.264, 0.0749, 0.7488], ["Be", 0.1486, 0.5592, 0.6732], ["O", 0.3499, 0.1698, 0.9609], ["Be", 0.0939, 0.926, 0.8855], ["Be", 0.1945, 0.4805, 0.95], ["Be", 0.7361, 0.6614, 0.8459], ["O", 0.3014, 0.1578, 0.6562], ["Be", 0.1677, 0.1709, 0.6559], ["Be", 0.333, 0.4033, 0.6717], ["O", 0.9548, 0.0418, 0.7563], ["La", 0.5068, 0.2519, 0.6913], ["O", 0.8315, 0.1493, 0.6535], ["O", 0.1548, 0.9609, 0.7695], ["Be", 0.3536, 0.4497, 0.7316], ["O", 0.8415, 0.3431, 0.9215], ["O", 0.2042, 0.3598, 0.9652], ["O", 0.3428, 0.6377, 0.8961], ["O", 0.2617, 0.2132, 0.7903], ["Be", 0.4121, 0.2377, 0.7865], ["Be", 0.0305, 0.9653, 0.7467], ["O", 0.5291, 0.5209, 0.7893], ["Be", 0.3907, 0.3781, 0.8792], ["La", 0.1031, 0.5161, 0.7929], ["Be", 0.5194, 0.1034, 0.7645], ["Be", 0.3501, 0.0929, 0.8831], ["O", 0.4972, 0.5802, 0.7343], ["O", 0.9222, 0.5749, 0.706]]}, "definitions": "The barrier for holes is the channel's valence edge less the insulator's, and that for electrons is the insulator's conduction edge less the channel's. By our own rule, the glass's valence edge passes over one filled level for every 20 anions, which in oxides usually puts it 0.2 to 0.7 eV under the highest, and with nitrogen can put it further. Its conduction edge passes over up to as many empty levels that are spread over fewer than ten atoms.", "run_times": ["r²SCAN and HSE06 on the channel's crystal (4 atoms): 11 s on 16 vCPUs (Intel Xeon).", "melt, quench and vibrations of the glass with PET-MAD, 6 runs (133 atoms): 3,466 to 3,728 s each on 4 vCPUs (AMD EPYC).", "r²SCAN relaxation of the glass in the DFT code, 6 runs (133 atoms): 137 to 280 s each on 16 vCPUs (Intel Xeon).", "levels of the glass in the DFT code, once with HSE06 and twice with dielectric-dependent PBE0, 6 runs (133 atoms): 236 to 399 s each on 16 vCPUs (Intel Xeon).", "melt and quench of the insulator on the channel with PET-MAD, 10 runs (333 atoms): 1,133 to 2,288 s each on 16 vCPUs (AMD EPYC, Intel Xeon).", "r²SCAN relaxation of the stack in the DFT code, 10 runs (423 atoms): 355 to 761 s each on 16 vCPUs (Intel Xeon)."]}